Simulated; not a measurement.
{"formula": "Er(IO3)3", "space_group": "P2_1/c", "property": "electric field gradients and quadrupole couplings", "method": {"name": "r²SCAN", "program": "our DFT code", "known_error": "In our tests on 74 crystals, 83 quadrupole couplings of various elements lay typically 10% from the measured ones, and within 25% four times in five, though small ones can be far off."}, "notes": ["The gradients are for atoms at rest. Vzz is the tensor's principal value of largest size. A coupling is the size of eQVzz/h, for the isotope's tabulated quadrupole moment Q (Stone, IAEA, INDC(NDS)-0833, 2021). A site's number counts its element's sites in the structure's order.", "Spin–orbit coupling is left out, which can move the gradients at and beside I. In our tests it moved some heavy elements' by next to nothing, and Bi's in Bi₂Se₃ by over half.", "Any hyperfine field from the 4f moments of Er is left out.", "The remaining notes are on the crystal's structure and ground state.", "Er is calculated as trivalent, with its 4f electrons held in the core, so their moment and levels are left out. Its PAW file is pslibrary's, regenerated with an added f projector that was set by agreement with VASP.", "The gap in r²SCAN is usually too narrow, but the 4f levels that are left out, above all Pr's and Tb's, can really lie inside a wide gap, and make the real one narrower still.", "The ground state's values with spin–orbit coupling are our DFT code's without it, plus the changes that VASP finds in r²SCAN, since our DFT code can't add it with our PAW files that hold 4f electrons in the core."], "values": {"sites": {"Er": {"Vzz_1e21_V_per_m2": null}, "I1": {"Vzz_1e21_V_per_m2": -56.4, "asymmetry": 0.09, "Vzz_axis": "at 53° to its shortest bond (to O)", "isotope": "127I", "quadrupole_coupling_size_MHz": 938, "highest_NQR_line_MHz": 281}, "I2": {"Vzz_1e21_V_per_m2": -58.3, "asymmetry": 0.15, "Vzz_axis": "at 59° to its shortest bond (to O)", "isotope": "127I", "quadrupole_coupling_size_MHz": 970, "highest_NQR_line_MHz": 290}, "I3": {"Vzz_1e21_V_per_m2": -53.5, "asymmetry": 0.07, "Vzz_axis": "at 57° to its shortest bond (to O)", "isotope": "127I", "quadrupole_coupling_size_MHz": 889, "highest_NQR_line_MHz": 267}, "O1": {"Vzz_1e21_V_per_m2": 13.4, "asymmetry": 0.1, "isotope": "17O", "quadrupole_coupling_size_MHz": 8.28, "highest_NQR_line_MHz": 2.48}, "O2": {"Vzz_1e21_V_per_m2": 13.4, "asymmetry": 0.24, "isotope": "17O", "quadrupole_coupling_size_MHz": 8.29, "highest_NQR_line_MHz": 2.46}, "O3": {"Vzz_1e21_V_per_m2": 15.3, "asymmetry": 0.14, "isotope": "17O", "quadrupole_coupling_size_MHz": 9.45, "highest_NQR_line_MHz": 2.82}, "O4": {"Vzz_1e21_V_per_m2": 14.0, "asymmetry": 0.2, "isotope": "17O", "quadrupole_coupling_size_MHz": 8.69, "highest_NQR_line_MHz": 2.59}, "O5": {"Vzz_1e21_V_per_m2": 14.9, "asymmetry": 0.02, "isotope": "17O", "quadrupole_coupling_size_MHz": 9.22, "highest_NQR_line_MHz": 2.77}, "O6": {"Vzz_1e21_V_per_m2": 14.5, "asymmetry": 0.2, "isotope": "17O", "quadrupole_coupling_size_MHz": 8.97, "highest_NQR_line_MHz": 2.67}, "O7": {"Vzz_1e21_V_per_m2": 14.2, "asymmetry": 0.4, "isotope": "17O", "quadrupole_coupling_size_MHz": 8.81, "highest_NQR_line_MHz": 2.57}, "O8": {"Vzz_1e21_V_per_m2": 14.3, "asymmetry": 0.07, "isotope": "17O", "quadrupole_coupling_size_MHz": 8.83, "highest_NQR_line_MHz": 2.65}, "O9": {"Vzz_1e21_V_per_m2": 13.9, "asymmetry": 0.03, "isotope": "17O", "quadrupole_coupling_size_MHz": 8.63, "highest_NQR_line_MHz": 2.59}}}, "structure": {"cell": {"a": 8.684, "b": 6.087, "c": 16.434, "beta": 114.73}, "sites": [["Er", "4e", 0.1486, 0.2203, 0.1072], ["I", "4e", 0.0757, 0.197, 0.358], ["I", "4e", 0.3523, 0.6511, 0.5198], ["I", "4e", 0.4173, 0.5933, 0.8014], ["O", "4e", 0.061, 0.0421, 0.6852], ["O", "4e", 0.0914, 0.5955, 0.6691], ["O", "4e", 0.1237, 0.144, 0.4738], ["O", "4e", 0.123, 0.6482, 0.4828], ["O", "4e", 0.3439, 0.179, 0.2569], ["O", "4e", 0.3441, 0.5802, 0.8898], ["O", "4e", 0.349, 0.0571, 0.9382], ["O", "4e", 0.3618, 0.0125, 0.637], ["O", "4e", 0.3822, 0.0274, 0.1146]], "relaxed_in": "r²SCAN", "starting_structure": "a calculated one from the Materials Project"}, "ground_state": {"method": "r²SCAN", "program": "our DFT code", "energy_above_hull_meV_per_atom": 0, "magnetic_order_without_4f_moments": "none"}, "notes_on_the_results": {"notes": ["In 10²¹ V/m², Vzz comes out as +12.1 (asymmetry 0.80) at Er. That isn't given as a value, since the 4f electrons are frozen as a round shell, which leaves out their own gradient.", "By Löwdin's projections, I1's p orbital along the axis of Vzz holds 1.15 electrons, and the two across it 0.82 each on average; I2's p orbital along the axis of Vzz holds 1.15 electrons, and the two across it 0.83 each on average; I3's p orbital along the axis of Vzz holds 1.17 electrons, and the two across it 0.84 each on average. These counts move charge from anions to cations, so they compare only between sites with like neighbours, and to about 0.03 electron. In our tests such counts followed large changes of a gradient, but not always those of about 10%."]}, "run_times": {"this_property": ["Our DFT code, r²SCAN single point with electric field gradients (52 atoms, 48 k-points): 44 s on 16 vCPUs (AMD EPYC).", "Our DFT code, r²SCAN single point (52 atoms, 48 k-points): 92 s on 16 vCPUs (AMD EPYC).", "Together these used 36 vCPU-minutes."]}}